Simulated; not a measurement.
{"formula": "YScTe3", "space_group": "P2_1/m", "property": "band gap under pressure", "method": {"name": "r²SCAN+rVV10, from cells of slightly less and more volume with the shape and atoms relaxed, at 0 K", "program": "dft", "known_error": "In our tests of r²SCAN on nine mostly stiff crystals without moments, the gap's dE/d ln V was on average 1.0 eV from the measured one and its dE/dP 7 meV per GPa, though a soft crystal's error per GPa can be many times that."}, "notes": ["The slopes leave out spin–orbit coupling, which can change them.", "The remaining notes are on the crystal's structure and ground state.", "Without spin–orbit coupling, a narrow gap in r²SCAN+rVV10 of a compound of Sb, Te, Hg or Tl can be too wide as well as too narrow.", "With spin–orbit coupling a gap in r²SCAN+rVV10 is usually too narrow, so it needn't be nearer the real one than the gap without."], "structure": {"cell": {"a": 7.252, "b": 4.233, "c": 10.797, "beta": 101.26}, "sites": [["Y", "2e", 0.1396, 0.25, 0.1485], ["Sc", "2e", 0.2701, 0.25, 0.5111], ["Te", "2e", 0.5319, 0.25, 0.3365], ["Te", "2e", 0.7403, 0.25, 0.0103], ["Te", "2e", 0.9571, 0.25, 0.6504]], "relaxed_in": "r²SCAN+rVV10", "starting_structure": "a calculated one from the Alexandria database"}, "values": {"gap_slope_with_pressure_meV_per_GPa": -95.1, "gap_slope_with_log_volume_eV": 3.32, "least_direct_gap_slope_with_log_volume_eV": 3.79, "hydrostatic_bulk_modulus_GPa": 34.9}, "ground_state": {"method": "r²SCAN+rVV10", "program": "dft", "energy_above_hull_meV_per_atom": 42, "band_gap_eV": 0.66, "band_gap_with_spin_orbit_eV": 0.42, "magnetic_order": "none"}, "notes_on_the_results": {"notes": ["With 2% less and more volume (steps of 0.02 in ln V), and the shape and atoms relaxed, the pressure changes by +0.74 and −0.66 GPa, which is a bulk modulus of 34.9 GPa. Each 1% of volume changes a by 0.34%, b by 0.29% and c by 0.42%, and the angles too.", "The r²SCAN+rVV10 gap changes by −67 meV when squeezed and by +65 meV when stretched, so dE/d ln V is 3.32 eV and dE/dP is −95.1 meV per GPa.", "The least direct gap changes by −78 meV when squeezed and by +74 meV when stretched, so its dE/d ln V is 3.79 eV and its dE/dP is −108.8 meV per GPa."]}, "run_times": {"this_property": ["r²SCAN+rVV10 relaxation in a fixed cell, 9 runs (10 atoms, 120 k-points): from 13 s (3 steps) to 28 s (5 steps) on 16 vCPUs (AMD EPYC), summing to 2.7 min.", "r²SCAN+rVV10 single point with band energies, 3 runs (10 atoms, 72 k-points): from 8 s (bands at 49 k-points) to 11 s (bands at 58 k-points) on 16 vCPUs (AMD EPYC), summing to 28 s.", "Together these used 50 vCPU-minutes."]}}